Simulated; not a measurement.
{"formula": "LiSr3RuO6", "space_group": "R-3c", "property": "magnetic ground state among collinear orders", "method": {"name": "r²SCAN", "program": "dft", "known_error": "On insulators without a U in our tests, it told rightly whether a magnet has a net moment or is an antiferromagnet in 124 of 135, missed measured ordered moments by 0.4 μB on average, and gave an order to 9 of 22 that really have none. Its competing phases and elements may have used one too. Put on one zero, their energies agreed within 0.13 meV per atom in nine of ten, but about one magnetic run in fifty ended in another state."}, "notes": ["The moments are spins alone, and a site's is that within a sphere whose radius is about 0.4 of its atom's shortest bond. That holds only a third to three quarters of a 4d or 5d ion's spin."], "caution": "Some of these results are doubtful; see the notes after them.", "values": {"magnetic_order": "antiferromagnetic", "kind_of_order_is_decided_in_this_method": true, "net_moment_μB_per_formula_unit": 0.0, "site_moments_μB": {"Ru": [1.57, -1.57], "O": [0.11, -0.11]}, "list_of_orders": [{"order": "the ground state's order (spins opposed in all of the Ru–Ru pairs at 5.54 Å, all at 5.87 Å and none at 6.68 Å)", "energy_meV_per_magnetic_atom": -28}, {"order": "spins opposed in all of the Ru–Ru pairs at 5.54 Å, 1/3 at 5.87 Å and 2/3 at 6.68 Å", "energy_meV_per_magnetic_atom": -20}, {"order": "spins opposed in half of the Ru–Ru pairs at 5.54 Å, half at 5.87 Å and 1/3 at 6.68 Å", "energy_meV_per_magnetic_atom": -14.5}, {"order": "spins opposed in half of the Ru–Ru pairs at 5.54 Å, half at 5.87 Å and all at 6.68 Å", "energy_meV_per_magnetic_atom": -14.5}, {"order": "parallel spins", "energy_meV_per_magnetic_atom": 0}]}, "structure": {"cell": {"a": 9.643, "c": 11.088}, "sites": [["Li", "6a", 0, 0, 0.25], ["Sr", "18e", 0.3587, 0, 0.25], ["Ru", "6b", 0, 0, 0], ["O", "36f", 0.0216, 0.1739, 0.395]], "relaxed_in": "r²SCAN", "starting_structure": "a calculated one from the Materials Project"}, "ground_state": {"method": "r²SCAN", "program": "dft", "energy_above_hull_meV_per_atom": 0}, "notes_on_the_results": {"notes": ["By their coarse meshes of k-points, the list's energies can be several meV off.", "Spins are opposed in all of the Ru–Ru pairs at 5.54 Å and in all at 5.87 Å. The spins form alternating (101) layers, 3.3 Å apart.", "This is the lowest state found from seven collinear starts. The list's distances and energies, per Ru, are from rougher runs with fewer k-points, on the structure relaxed from parallel spins. With the full k-points, and relaxed only where that promised a gain, this state lies 28 meV per Ru below parallel spins. Relaxing this order promised next to no gain, so its structure is the one to which the parallel start relaxed. The list leaves out further states, from −8.3 up.", "Without a U, the gap in r²SCAN of a compound with moments on an open d shell can be several times too narrow.", "The ground state leaves out spin–orbit coupling, which is strong on Ru, and can change or remove the moments, and with them the order and any gap."]}}